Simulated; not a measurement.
{"formula": "Y3Al5O12", "space_group": "Ia-3d", "property": "point defect", "of": {"defect": "Er on Y's site"}, "method": {"name": "r²SCAN supercell at one k-point, searched from several starting structures in PBEsol, corrected for its size, and set against HSE06's band edges, with the energies of the states that are stable or nearly so from a larger supercell of 160 atoms, with the 4f electrons of Er held in the core, as many as Er³⁺ has", "program": "VASP 6.6.1, with our DFT code for the band edges and the permittivity, and pydefect 0.10.1 for the correction", "known_error": "This sort of defect wasn't checked systematically, but donors' levels deeper than 0.1 eV were 0.4 eV from measured ones on average, and anion vacancies' 0.6 eV; any level at which the 4f shell of Er gains or loses an electron is missing, and so is any charge that needs one; formation energies were 0.5 eV off for Schottky and Frenkel pairs, nearly all in halides, and a like calculation of neutral oxygen vacancies was 0.8 eV off; those tests had no larger supercell."}, "notes": ["The 4f electrons of Er are held in the core, so any band edge, level or trapping that they would bring is left out.", "O₂ is taken as no richer than at 1000 K and 1 bar, and all else is at 0 K.", "An electron that might trap itself beside it wasn't sought. Only the nearest neighbours are listed, so longer bonds may be left out. HSE06 often makes so wide a gap too narrow, by a few tenths of an eV or, in the widest, by over 2 eV, so levels may lie further from one edge or both than is given, and one just inside the true gap may be missed. The edges' error also passes into the formation energies of charged states, and of those with a shallow or localised carrier.", "The remaining notes are on the crystal's structure and ground state.", "The gap in r²SCAN is typically 20 to 30% too narrow, by our tests."], "caution": "Some of these results are doubtful; see the notes after them.", "values": {"host_band_gap_eV": 6.25, "stable_charges": [0], "transition_levels": [], "formation_energy_with_fermi_level_at_valence_band_top_eV": {"0": 0.11}, "formation_energy_with_fermi_level_in_mid_gap_eV": 0.11, "growth_for_these_energies": {"favours_the_defect": "most", "chemical_potentials_from_elements_at_0_K_eV": {"Er": -8.67, "Y": -8.41}, "in_equilibrium_with": ["solid Er₃Y₉Al₂₀O₄₈ from the Materials Project"]}}, "structure": {"cell": {"a": 12.01}, "sites": [["Y", "24c", 0.125, 0, 0.25], ["Al", "16a", 0, 0, 0], ["Al", "24d", 0.375, 0, 0.25], ["O", "96h", 0.0307, 0.0504, 0.6489]], "relaxed_in": "r²SCAN", "starting_structure": "a measured one from the Crystallography Open Database"}, "ground_state": {"method": "r²SCAN", "program": "our DFT code", "energy_above_hull_meV_per_atom": 0, "magnetic_order": "none"}, "notes_on_the_results": {"notes": ["Charges from +2 to −2 were calculated, in a supercell of 80 atoms whose images lie 10.4 Å apart. There, at one mean-value k-point, away from Γ, VASP relaxed 19 defect structures with PBEsol, and then, with r²SCAN, the best at each charge that the defect held. A relaxation stops, often at its first step in the second functional, once it is predicted to gain under 4 meV more in the first or 8 meV in the second, and that gain is counted. One that runs out of steps may have up to 50 meV left. The size correction (after Kumagai and Oba) uses a static permittivity of 11.1.", "Aligned by the mean electrostatic potential, HSE06's valence-band top lies 0.84 eV below r²SCAN's, and its conduction-band bottom 0.31 eV above r²SCAN's, whose gap is 5.11 eV with the supercell's settings. Unless it is said below, a deep level stays put while those edges move, so its depth changes by that edge's shift.", "With r²SCAN, VASP also relaxed the states that are stable or nearly so in a larger supercell, of 160 atoms whose images lie 12.0 Å apart, and corrected them likewise. That changed their energies by −0.02 eV at +2, −0.01 eV at +1 with the hole trapped and 0.00 eV at 0. The results include those changes, while the structures, the relaxation that follows a capture and any other state's energy are the first cell's. Counting from the valence-band top, the first cell alone gave (+1/0) at 0.69 eV. Not all of that is settled.", "At a charge of 0, it has 8 O at 2.29 to 2.43 Å, where Y had 8 O at 2.31 to 2.44 Å. At a charge of +1 the defect has the localised hole. It is shared by two O, which close from 2.91 to 2.52 Å and hold 43% and 37% of its orbital.", "At a charge of +2 it or the atoms near it can rearrange, but the best such structure that was found misses being stable by 0.13 eV where it comes nearest: it has 8 O at 2.26 to 2.44 Å, where Y had 8 O at 2.31 to 2.44 Å, and 2 O atoms have moved 0.7 Å off their sites.", "The following capture's numbers are only for information, and aren't settled, since the energy of one of its two charges isn't. At a charge of +1 the defect can capture an electron from the conduction-band bottom, which frees 5.56 eV. The atoms then move, by 2.4 amu^½ Å in mass-weighted distance, and give 1.34 eV to phonons, so the emission peaks at 4.22 eV. Of that relaxation, 0.40 eV is the correction for the cell's size, mostly for the ions' polarisation beyond it. The motion and its forces are only those within the cell. By the forces that set off that motion, the phonons' mean energy is 62 meV, and so the Huang–Rhys factor is 22. That makes the band 0.68 eV wide at half its height in the cold, and 0.74 eV at 300 K. The two states' parabolas cross 3.3 eV up, which is the classical barrier to capture without light. Any error in HSE06's gap passes into these energies.", "A hole traps itself beside it by 0.70 eV, and in the perfect crystal by 0.69 eV, so the defect hardly binds it, and the energy and levels at a charge of +1 aren't counted.", "These numbers aren't settled, and are only for information. With the Fermi level at the valence-band top, the formation energy came out at −0.45 eV at a charge of +2 and −0.59 eV at +1. A localised carrier's energy is from an orbital of the distorted cell without it, and moves with its band edge from r²SCAN to HSE06. Counted from the valence-band top, the runs put the level (+1/0) at 0.70 eV."]}, "run_times": {"this_property": ["Our DFT code, r²SCAN single point (80 atoms, 3×3×3 k-mesh): 9 s on 16 vCPUs (AMD EPYC).", "Our DFT code, HSE06 single point with band energies (80 atoms, 2×2×2 k-mesh, bands at 1 k-point): 2.5 min on 32 vCPUs (AMD EPYC).", "Our DFT code, r²SCAN single point with band energies (80 atoms, 3×3×3 k-mesh, bands at 4 k-points): 14 s on 16 vCPUs (AMD EPYC).", "Our DFT code, r²SCAN DFPT Γ-point phonons, permittivity and Born charges with their ground state (80 atoms, 3×3×3 k-mesh, further k-points of its own for the field's response): 4.8 min on 16 vCPUs (AMD EPYC).", "pydefect, finite-size charge corrections, 26 runs: 2 to 4 s each on 4 vCPUs, summing to 54 s.", "Its runs, timed or not, include those on the perfect crystal, and any on an element, but not those behind its hull of competing phases."]}}